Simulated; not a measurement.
{"molecule": "CrO2(NMe2)2", "what": "The cross section and rate for the ionisation of bis(dimethylamido)dioxochromium by electrons, with its polarisability, in the gas", "formula": "C4H12CrN2O2", "ligands": {"NMe2": "dimethylamido"}, "about": "Each species is calculated as one molecule in vacuum, in its lowest form found. Molecules are chosen to fill series, and some have never been made.", "series": ["The ions of MO2(NMe2)2, in the gas", "The ions of CrO2X2, in the gas"], "method": {"structure": "The lowest form found of the neutral, a singlet, from starts that the learned potential OrbMol-v2 proposed. It was relaxed in ωB97X-D3(BJ), in PySCF.", "cross_section": "The binary-encounter-Bethe (BEB) model of Kim and Rudd (Phys. Rev. A 50, 3954), a formula with no fitted constant, on the binding and kinetic energies of Hartree–Fock orbitals from PySCF 2.15.1. Those are in def2-TZVP. The level with the largest share (100%) of the orbital that ωB97X-D3(BJ)'s ion lacks is moved to ωB97M-V's vertical ionisation energy, as is any that lies above that, and the others keep Hartree–Fock's energies, which are often too deep. The rates depend strongly on those levels, so they're rougher than the peak. It's the total over all the ions that a collision gives, but leaves out excitation followed by autoionisation. Orbitals of like energies are listed together. Atoms beyond Ne have that basis uncontracted, and SBKJC core potentials, after Huo and Kim (Chem. Phys. Lett. 319, 576). Ionisation from those cores is left out.", "on_G₀W₀'s_levels": "The same sum, on ωB97X-D3(BJ)'s orbitals in that basis, with their binding energies from PySCF's G₀W₀ (density-fitted, by analytic continuation), and with no level moved. Each estimates a band of the photoelectron spectrum, without spin–orbit coupling, though beyond about 20 eV a real band often breaks up into satellites. Levels that DFT puts deeper than 40 eV only keep DFT's energies, and are marked so. A level's make-up is Löwdin's, in the free atoms' orbitals.", "dipole_and_polarisability": "ωB97M-V without its VV10 term, in PySCF, with all electrons in x2c-TZVPPall and diffuse functions. The polarisability is the electronic part alone, from the dipole in small static fields."}, "checks_against_measurements": ["On 1 measured peak cross section of a transition metal's compound, BEB on Hartree–Fock's levels is off by 0.30 Å² (2.0%), but that is too few to judge. BEB on G₀W₀'s levels is off by 9.7%.", "The rates, and the cross sections away from the peak, aren't checked.", "On 23 measured first photoelectron bands of transition metals' compounds (mostly closed shells), G₀W₀ is off by a mean of 0.25 eV (2.6%) and at most 0.7 eV, which passes the limit of 5% that was set beforehand. Their deeper levels aren't checked.", "On 16 measured polarisabilities (of hydrides, halides, three metallocenes and OsO4), ωB97M-V is off by a mean of 0.31 Å³ (3.6%), which passes the limit of 6% that was set beforehand, as do its trends. It had no case like this one, so this counts as unchecked."], "doubts": ["Some of these results are doubtful; see the notes after them."], "vertical_ionisation_energy_eV": {"ωB97M-V": 7.85, "PBE0-D3(BJ)": 7.74, "r²SCAN-D4": 7.7, "B2GP-PLYP-D3(BJ)": 10.46}, "Hartree–Fock_orbitals_[binding_eV,kinetic_eV,electrons]": [[9.3, 47.8, 2, "moved to the ionisation energy"], [11.1, 46.5, 2], [12.9, 49.6, 2], [12.9, 63.6, 2], [13.6, 43.5, 2], [14.3, 69.6, 2], [14.5, 50.8, 4], [14.6, 34.2, 2], [14.8, 62.4, 2], [15.2, 27.8, 4], [16.0, 80.1, 2], [16.8, 75.4, 2], [17.2, 27.8, 2], [17.2, 39.7, 2], [17.3, 47.2, 2], [17.6, 29.6, 2], [17.8, 37.8, 2], [18.0, 33.4, 2], [23.1, 42.0, 4], [26.4, 37.4, 4], [32.9, 49.7, 4], [34.2, 84.5, 4], [67.5, 85.1, 6], [102.9, 46.8, 2], [306.6, 436.0, 8], [424.0, 601.9, 4], [560.3, 794.7, 4]], "BEB_cross_section_Å²": {"8 eV": 0.0251, "10 eV": 0.392, "12 eV": 0.804, "15 eV": 1.86, "20 eV": 5.59, "30 eV": 12.0, "50 eV": 18.0, "70 eV": 19.8, "100 eV": 19.9, "200 eV": 16.6, "500 eV": 10.1, "1000 eV": 6.24}, "its_peak": {"eV": 86, "Å²": 20.0}, "BEB_rate_coefficient_for_Maxwellian_electrons_m³_per_s": {"kT = 2 eV": {"value": 5e-16, "with_the_methods'_highest_and_lowest_ionisation_energies": [1.9e-16, 5.4e-16]}, "kT = 3 eV": {"value": 3.4e-15, "with_the_methods'_highest_and_lowest_ionisation_energies": [2e-15, 3.5e-15]}, "kT = 5 eV": {"value": 2.1e-14, "with_the_methods'_highest_and_lowest_ionisation_energies": [1.7e-14, 2.2e-14]}, "kT = 10 eV": {"value": 1.2e-13, "with_the_methods'_highest_and_lowest_ionisation_energies": [1.1e-13, 1.2e-13]}}, "on_G₀W₀'s_levels": {"G₀W₀_levels_[binding_eV,kinetic_eV,electrons,make-up]": [[8.2, 50.0, 2, "69% N 2p"], [9.8, 51.4, 2, "47% N 2p"], [10.7, 66.5, 2, "96% O 2p"], [11.4, 52.3, 2, "50% O 2p, 23% N 2p"], [12.1, 47.9, 2, "31% N 2p, 28% O 2p"], [12.2, 75.6, 2, "51% O 2p, 26% Cr 3d"], [12.6, 72.3, 2, "49% O 2p, 29% Cr 3d"], [12.8, 68.4, 2, "30% Cr 3d, 26% O 2p"], [13.4, 72.9, 2, "41% O 2p"], [13.5, 36.9, 4, "50% C 2p, 30% H 1s"], [13.8, 80.7, 2, "52% O 2p, 35% Cr 3d"], [14.1, 42.3, 2, "45% C 2p, 29% H 1s"], [14.2, 28.9, 2, "59% C 2p, 37% H 1s"], [15.6, 41.0, 4, "40% C 2p, 26% N 2p"], [15.8, 29.2, 4, "48% C 2p, 23% H 1s"], [16.1, 36.8, 2, "44% C 2p, 24% N 2p"], [16.3, 32.2, 2, "45% C 2p, 26% N 2p"], [20.4, 43.0, 4, "31% H 1s, 24% C 2s"], [23.2, 38.6, 4, "47% C 2s, 30% H 1s"], [27.4, 89.7, 2, "87% O 2s"], [27.6, 61.9, 2, "31% N 2s, 26% O 2s"], [27.7, 49.7, 2, "45% N 2s, 26% C 2s"], [28.0, 71.6, 2, "56% O 2s"], [56.5, 83.5, 6, "97% Cr 3p", "DFT's"], [86.5, 45.9, 2, "95% Cr 3s", "DFT's"], [280.5, 435.5, 8, "99% C 1s", "DFT's"], [392.7, 601.4, 4, "100% N 1s", "DFT's"], [523.3, 793.9, 4, "100% O 1s", "DFT's"]], "BEB_cross_section_Å²": {"10 eV": 0.304, "12 eV": 0.958, "15 eV": 2.97, "20 eV": 7.83, "30 eV": 15.2, "50 eV": 21.7, "70 eV": 23.4, "100 eV": 23.3, "200 eV": 19.2, "500 eV": 11.6, "1000 eV": 7.14}, "its_peak": {"eV": 82, "Å²": 23.6}, "BEB_rate_coefficient_for_Maxwellian_electrons_m³_per_s": {"kT = 2 eV": 6e-16, "kT = 3 eV": 4.5e-15, "kT = 5 eV": 2.9e-14, "kT = 10 eV": 1.5e-13}, "agreement": "Its first level, at 8.21 eV, is 5% above ωB97M-V's vertical ionisation energy. Its peak is 18% above that on Hartree–Fock's levels, and its rate at kT = 3 eV is 33% above theirs."}, "in_ωB97M-V": {"dipole_moment_D": 4.4, "mean_polarisability_Å³": 17.4}, "atoms_in_ωB97X-D3(BJ)_Å": "Cr 0.000 0.000 0.000; O -0.513 1.184 -0.870; O -0.416 -0.007 1.499; C 2.514 0.438 -1.251; N 1.793 0.017 -0.067; C 2.607 -0.649 0.931; H 2.886 -0.430 -1.827; H 3.386 1.054 -0.966; H 1.862 1.036 -1.902; H 2.021 -0.829 1.842; H 3.478 -0.020 1.191; H 2.988 -1.619 0.559; C -0.759 -1.667 -2.173; N -0.604 -1.519 -0.739; C -0.676 -2.761 0.006; H -1.687 -2.222 -2.400; H 0.087 -2.227 -2.615; H -0.814 -0.681 -2.654; H -0.673 -2.558 1.085; H -1.605 -3.302 -0.248; H 0.178 -3.424 -0.231", "notes_on_the_results": {"doubts": ["The double hybrid lies 2.61 eV outside the other functionals' range for the vertical ionisation energy. Either side may be wrong, as where one determinant describes a species badly.", "In ωB97M-V, CrO2(NMe2)2⁺ at the neutral's structure is a mixture of spins (⟨S²⟩ is 1.01, against 0.75 for a pure doublet), and no energy is corrected for that."]}, "run_times": ["ωB97X-D3(BJ) relaxations of a neutral species, with its vibrations, and its single points in four functionals and with spin–orbit coupling, and its ions at that structure, its Hartree–Fock orbitals and its dipole in small fields, in PySCF (21 atoms): 2,458 s on 8 vCPUs (Intel Xeon).", "ωB97X-D3(BJ) single points of a neutral and its cation, with the neutral's Hartree–Fock orbitals and G0W0 levels, in PySCF (21 atoms): 235 s on 8 vCPUs (Intel Xeon)."]}